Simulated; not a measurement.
{"subject": "A step of wet etching: the Si–Ge bond of Si(GeH₃)F₂–GeH₃, attacked in water by HF₂⁻, with 3 further water molecules", "context": "The cluster is a free molecule that stands for one site of SiGe, with no lattice to hold it. The etchant is met in buffered and dilute HF. Clusters and etchants are crossed systematically, so this needn't be a workable etch, and one step's rate isn't a film's etch rate.", "cluster_smiles": "F[Si:1](F)([GeH3])[GeH3:2]", "etchant_smiles": "[F-:3].F", "numbered_atoms": "1 is the centre, 2 leaves it, and 3 or an atom like it attacks. Protons on N, O, S and halogens are free to move, so the names are of the starting forms.", "total_charge": -1, "method": {"search": "A learned potential (OrbMol-v2), with a correction for the solvent that we fitted to DFT, searched at random for the complexes, intermediates and saddles, with protons passing directly or by way of the other molecules. It kept only paths on which the named etchant breaks the named bond, though a water may bind the centre too, and which leave the cluster's other bonds whole. So an attack by another of the molecules, on another bond or on a capping group may be faster. Most of that search ran on a quicker network that we taught to copy the potential, which then refined the lowest. All structures are closed shells, so no path by way of radicals, or of the solid's own electrons and holes, was searched.", "structures_and_vibrations": "B3LYP-D4 in PySCF, in a C-PCM continuum of water with SMD's radii (but at least 2 Å for metals), then converged the lowest candidates, followed each saddle downhill to both its ends by relaxations in short steps, and gave the vibrations, by differences of its forces. Its basis is def2-SVP on H to F, and def2-TZVP on heavier atoms without the main groups' f functions, with diffuse functions on N, chalcogens and halogens. Every structure, vibration and energy here is from DFT or beyond. ", "energies": "Final energies are single points by PySCF, in the def2-TZVPD basis with density fitting, in SMD's continuum of water at 25 °C, with SMD18's radii for Br and I and at least 2 Å for each metal. Elements past Kr have def2's scalar-relativistic core potentials, and there is no other relativity, no spin–orbit coupling and no counterpoise correction. The second continuum is C-PCM, with 1.2 times the van der Waals radii (1.32 Å for H, and at least 2.4 Å for metals) and no surface tensions. The values in a vacuum are on the same structures. There most ions with two or more negative charges don't bind their last electrons, which only the basis holds in. CCSD(T) is a composite estimate of its basis limit in a vacuum, with ωB97M-V's solvation energy added: Hartree–Fock in quadruple zeta, MP2's correlation extrapolated from triple and quadruple zeta (both by PySCF), and Psi4's DLPNO-CCSD(T) less its local MP2 in triple zeta, with its normal cut-offs, but for a tight one on pairs and looser ones on triples. The bases are jun-cc-pV(n+d)Z for H, B to F and Al to Cl, cc-pwCVnZ for the d block, and aug-cc-pwCVnZ less its highest diffuse shell for the heavier p block, with core potentials from Cu on. The d block's outer cores and the heavier p block's d shells are correlated, and other cores are frozen. On 14 small reactions of ours, the local approximation was 0.014 eV (0.6% of their mean size) from canonical CCSD(T) on average, and at most 0.04 eV (3%), and bound every complex a little too weakly.", "charges_and_bond_orders": "Charges, Wiberg's bond orders (both in intrinsic atomic orbitals) and frontier levels are ωB97M-V's in SMD. Atoms are numbered by their lines in that point's own structure, and angles are in degrees.", "free_energies": "A free energy adds to each method's energy the zero-point and thermal terms of a rigid rotor and harmonic oscillator, with Grimme's free-rotor entropy for soft modes, at 1 mol/L. Each state is the lowest arrangement that was found for it, with no symmetry number or entropy of conformers, so values are for one bond. Changes of conformer and of hydrogen bonds, the moves of protons away from an intermediate's centre or within the reactants' and products' complexes, and a metal's uptake of water are all taken to be fast.", "barriers_and_rates": "The barrier is the largest rise in free energy along the path, from the separate reactants, their complex, or any intermediate that is reached before that rise's top. B3LYP-D4, with estimated thermal terms, judges which minima off the path are so reached. But where such a minimum seemed deep enough to raise the barrier, and its way in lay within about 30 kJ/mol of that top, ωB97M-V at 25 °C settles it for all methods. Every method's barrier is along the path that is lowest by ωB97M-V, which needn't be its own lowest. Rates are Eyring's, with no tunnelling or recrossing. The continuum is that of pure water at 25 °C at every temperature, which is a rough stand-in for a hot or concentrated bath, and its own entropy is counted in the energy. Bringing molecules together costs a gas's entropy here, so a barrier from the separate reactants probably grows too fast with temperature, by roughly 15 kJ/mol in 100 K, and these rates give no reliable activation energy."}, "known_errors": "These calculations missed their check against measurements, in every method. On 31 measured rates of molecules in water, ωB97M-V's barriers are 13 kJ/mol (17%) off on average, which is over a hundredfold in rate. It orders 49 of 53 clearly different pairs of molecules' rates rightly, but its differences are about as far off as the measured ones are large. Against 19 etch rates of Si, Ge and their compounds, each taken as one site's barrier, it's 27 kJ/mol (30%) off, and orders only 16 of 21 clear pairs rightly, so it doesn't predict selectivities. Its 22 activation energies are 30 kJ/mol (51%) too low on average. No molecule tested an oxidation, fluoride's attack on Si, or any bond of Si or Ge but Si–O, and nothing tested HfO₂, ZrO₂, a low-k film or any III–V compound but AlN. For bonds of Ge, ωB97M-V rightly makes SiGe slower than Si in TMAH, but with a barrier 40 kJ/mol (46%) too high. That of Ge in H₂O₂ is 57 (83%) too high, which wrongly makes it slower than Si there, though it really etches far faster. In our own tests, three new searches in place of the one, with an earlier and less thorough way of following them up, moved 102 barriers by 4 kJ/mol (6%) on average, 13 of them by over 10, and by at most 26. Converging and vibrating the structures again in a triple-zeta basis on every atom moved 21 smaller cases' barriers by 1.2 kJ/mol (1.4%) on average, and by at most 4. The forces leave out the grid's response. Adding it, on a finer grid, moved 34 structures' free energies by 0.3 kJ/mol on average (0.4% of a typical barrier), and by at most 3.", "separate_reactants": {"about": "The zero of every level is the cluster alone at 1 mol/L, and the etchant together with its waters at 1 mol/L, each in the continuum. The etchant's waters are arranged as in a further search, for forms with fewer hydrogen bonds, whose softer vibrations lower the free energy. ", "cluster": {"centre": "Si2", "centre's_charge": 1.23, "centre's_neighbours": [{"atoms": "Si2–Ge5", "group": "GeH₃, which leaves", "length_ang": 2.396, "bond_order": 0.94, "charge": 0.19}, {"atoms": "Si2–F1", "group": "F", "length_ang": 1.631, "bond_order": 0.62, "charge": -0.59, "hydrogen_bonds_accepted": 0, "angle_from_the_leaving_atom": 109}, {"atoms": "Si2–F3", "group": "F", "length_ang": 1.631, "bond_order": 0.62, "charge": -0.59, "hydrogen_bonds_accepted": 0, "angle_from_the_leaving_atom": 108}, {"atoms": "Si2–Ge4", "group": "GeH₃", "length_ang": 2.396, "bond_order": 0.94, "charge": 0.19, "angle_from_the_leaving_atom": 119}], "highest_filled_eV": -9.366, "lowest_empty_eV": 1.004}, "etchant_with_its_waters": {"molecules": "HF₂⁻ + 3 H₂O", "highest_filled_eV": -11.33, "imaginary_modes_counted_as_real_per_cm": ["52i"]}}, "mechanism": "associative: the centre takes a new group, and the bond breaks afterwards", "lowest_path_found": [{"point": "saddle 1", "what": "Between the two ends of its descents, Si2–F6 forms.", "unstable_mode_per_cm": "51i", "that_mode_mostly_changes": ["Si2–F6"], "free_energy_at_25_C_kJ_per_mol": {"ωB97M-V": 25.2, "PBE0-D3(BJ)": 33.5, "r²SCAN-D4": 26.2, "LC-ωPBE-D3(BJ)": 34.0, "ωB97M-V in C-PCM": 22.4}, "energy_without_thermal_terms_by_ωB97M-V_kJ_per_mol": -46.8, "centre": "Si2", "centre's_charge": 1.23, "centre's_neighbours": [{"atoms": "Si2–Ge5", "group": "GeH₃, which leaves", "length_ang": 2.389, "bond_order": 0.93, "charge": 0.18}, {"atoms": "Si2–F1", "group": "F", "length_ang": 1.676, "bond_order": 0.54, "charge": -0.63, "hydrogen_bonds_accepted": 0, "angle_from_the_leaving_atom": 100}, {"atoms": "Si2–F3", "group": "F", "length_ang": 1.638, "bond_order": 0.61, "charge": -0.59, "hydrogen_bonds_accepted": 0, "angle_from_the_leaving_atom": 114}, {"atoms": "Si2–Ge4", "group": "GeH₃", "length_ang": 2.389, "bond_order": 0.93, "charge": 0.18, "angle_from_the_leaving_atom": 125}, {"atoms": "Si2–F6", "group": "F", "length_ang": 2.192, "bond_order": 0.2, "charge": -0.59, "hydrogen_bonds_accepted": 3, "angle_from_the_leaving_atom": 82}]}, {"point": "intermediate 1", "what": "an adduct", "molecules": "Ge₂SiH₆F₃⁻ + HF + 3 H₂O", "free_energy_at_25_C_kJ_per_mol": {"ωB97M-V": 11.3, "PBE0-D3(BJ)": 15.2, "r²SCAN-D4": 5.8, "LC-ωPBE-D3(BJ)": 19.7, "ωB97M-V in C-PCM": 4.8}, "energy_without_thermal_terms_by_ωB97M-V_kJ_per_mol": -67.8, "centre": "Si2", "centre's_charge": 1.29, "centre's_neighbours": [{"atoms": "Si2–Ge5", "group": "GeH₃, which leaves", "length_ang": 2.4, "bond_order": 0.9, "charge": 0.13}, {"atoms": "Si2–F1", "group": "F", "length_ang": 1.733, "bond_order": 0.47, "charge": -0.66, "hydrogen_bonds_accepted": 0, "angle_from_the_leaving_atom": 90}, {"atoms": "Si2–F3", "group": "F", "length_ang": 1.67, "bond_order": 0.57, "charge": -0.58, "hydrogen_bonds_accepted": 1, "angle_from_the_leaving_atom": 118}, {"atoms": "Si2–Ge4", "group": "GeH₃", "length_ang": 2.398, "bond_order": 0.91, "charge": 0.15, "angle_from_the_leaving_atom": 126}, {"atoms": "Si2–F6", "group": "F", "length_ang": 1.786, "bond_order": 0.42, "charge": -0.63, "hydrogen_bonds_accepted": 1, "angle_from_the_leaving_atom": 91}]}, {"point": "saddle 2", "what": "Between the two ends of its descents, Si2–F7 forms and H18 moves from F7 to O8.", "unstable_mode_per_cm": "164i", "that_mode_mostly_changes": ["Si2–F7", "F7–H18", "O8–H18"], "free_energy_at_25_C_kJ_per_mol": {"ωB97M-V": 39.9, "PBE0-D3(BJ)": 49.5, "r²SCAN-D4": 34.4, "LC-ωPBE-D3(BJ)": 52.5, "ωB97M-V in C-PCM": 36.3}, "energy_without_thermal_terms_by_ωB97M-V_kJ_per_mol": -36.7, "centre": "Si2", "centre's_charge": 1.36, "centre's_neighbours": [{"atoms": "Si2–Ge5", "group": "GeH₃, which leaves", "length_ang": 2.415, "bond_order": 0.84, "charge": 0.12}, {"atoms": "Si2–F1", "group": "F", "length_ang": 1.688, "bond_order": 0.52, "charge": -0.64, "hydrogen_bonds_accepted": 0, "angle_from_the_leaving_atom": 100}, {"atoms": "Si2–F3", "group": "F", "length_ang": 1.732, "bond_order": 0.47, "charge": -0.65, "hydrogen_bonds_accepted": 0, "angle_from_the_leaving_atom": 90}, {"atoms": "Si2–Ge4", "group": "GeH₃", "length_ang": 2.411, "bond_order": 0.85, "charge": 0.12, "angle_from_the_leaving_atom": 159}, {"atoms": "Si2–F6", "group": "F", "length_ang": 1.783, "bond_order": 0.42, "charge": -0.63, "hydrogen_bonds_accepted": 1, "angle_from_the_leaving_atom": 89}, {"atoms": "Si2–F7", "group": "F", "length_ang": 2.272, "bond_order": 0.17, "charge": -0.62, "hydrogen_bonds_accepted": 1, "angle_from_the_leaving_atom": 80}], "other_changing_bonds": [{"atoms": "F7–H18", "length_ang": 1.242, "bond_order": 0.32}, {"atoms": "O8–H18", "length_ang": 1.121, "bond_order": 0.51}]}, {"point": "intermediate 2", "what": "an adduct", "molecules": "Ge₂SiH₆F₄²⁻ + H₃O⁺ + 2 H₂O", "free_energy_at_25_C_kJ_per_mol": {"ωB97M-V": 20.4, "PBE0-D3(BJ)": 29.3, "r²SCAN-D4": 8.9, "LC-ωPBE-D3(BJ)": 39.0, "ωB97M-V in C-PCM": 17.4}, "energy_without_thermal_terms_by_ωB97M-V_kJ_per_mol": -61.8, "centre": "Si2", "centre's_charge": 1.46, "centre's_neighbours": [{"atoms": "Si2–Ge5", "group": "GeH₃, which leaves", "length_ang": 2.48, "bond_order": 0.76, "charge": 0.01}, {"atoms": "Si2–F1", "group": "F", "length_ang": 1.718, "bond_order": 0.48, "charge": -0.65, "hydrogen_bonds_accepted": 0, "angle_from_the_leaving_atom": 91}, {"atoms": "Si2–F3", "group": "F", "length_ang": 1.798, "bond_order": 0.41, "charge": -0.6, "hydrogen_bonds_accepted": 1, "angle_from_the_leaving_atom": 91}, {"atoms": "Si2–Ge4", "group": "GeH₃", "length_ang": 2.478, "bond_order": 0.76, "charge": 0.01, "angle_from_the_leaving_atom": 93}, {"atoms": "Si2–F6", "group": "F", "length_ang": 1.744, "bond_order": 0.46, "charge": -0.61, "hydrogen_bonds_accepted": 1, "angle_from_the_leaving_atom": 90}, {"atoms": "Si2–F7", "group": "F", "length_ang": 1.746, "bond_order": 0.45, "charge": -0.61, "hydrogen_bonds_accepted": 1, "angle_from_the_leaving_atom": 177}]}, {"point": "saddle 3", "what": "Between the two ends of its descents, Si2–Ge5 breaks.", "unstable_mode_per_cm": "62i", "that_mode_mostly_changes": ["Si2–Ge5"], "free_energy_at_25_C_kJ_per_mol": {"ωB97M-V": 42.5, "PBE0-D3(BJ)": 52.4, "r²SCAN-D4": 36.7, "LC-ωPBE-D3(BJ)": 73.4, "ωB97M-V in C-PCM": 45.6}, "energy_without_thermal_terms_by_ωB97M-V_kJ_per_mol": -40.6, "centre": "Si2", "centre's_charge": 1.66, "centre's_neighbours": [{"atoms": "Si2–Ge5", "group": "GeH₃, which leaves", "length_ang": 3.28, "bond_order": 0.18, "charge": -0.29}, {"atoms": "Si2–F1", "group": "F", "length_ang": 1.658, "bond_order": 0.56, "charge": -0.62, "hydrogen_bonds_accepted": 0, "angle_from_the_leaving_atom": 176}, {"atoms": "Si2–F3", "group": "F", "length_ang": 1.77, "bond_order": 0.43, "charge": -0.6, "hydrogen_bonds_accepted": 1, "angle_from_the_leaving_atom": 90}, {"atoms": "Si2–Ge4", "group": "GeH₃", "length_ang": 2.395, "bond_order": 0.87, "charge": 0.11, "angle_from_the_leaving_atom": 78}, {"atoms": "Si2–F6", "group": "F", "length_ang": 1.66, "bond_order": 0.57, "charge": -0.61, "hydrogen_bonds_accepted": 0, "angle_from_the_leaving_atom": 76}, {"atoms": "Si2–F7", "group": "F", "length_ang": 1.699, "bond_order": 0.51, "charge": -0.64, "hydrogen_bonds_accepted": 0, "angle_from_the_leaving_atom": 85}]}, {"point": "intermediate 3", "what": "an intermediate with the bond broken and a new group on the centre", "molecules": "GeSiH₃F₄⁻ + GeH₃⁻ + H₃O⁺ + 2 H₂O", "free_energy_at_25_C_kJ_per_mol": {"ωB97M-V": 9.2, "PBE0-D3(BJ)": 18.1, "r²SCAN-D4": -1.5, "LC-ωPBE-D3(BJ)": 35.0, "ωB97M-V in C-PCM": 8.9}, "energy_without_thermal_terms_by_ωB97M-V_kJ_per_mol": -59.0, "centre": "Si2", "centre's_charge": 1.72, "centre's_neighbours": [{"atoms": "Si2–Ge5", "group": "GeH₃, which leaves", "length_ang": 5.223, "bond_order": 0, "charge": -0.32}, {"atoms": "Si2–F1", "group": "F", "length_ang": 1.641, "bond_order": 0.6, "charge": -0.6, "hydrogen_bonds_accepted": 0, "angle_from_the_leaving_atom": 106}, {"atoms": "Si2–F3", "group": "F", "length_ang": 1.705, "bond_order": 0.5, "charge": -0.65, "hydrogen_bonds_accepted": 0, "angle_from_the_leaving_atom": 124}, {"atoms": "Si2–Ge4", "group": "GeH₃", "length_ang": 2.392, "bond_order": 0.88, "charge": 0.11, "angle_from_the_leaving_atom": 118}, {"atoms": "Si2–F6", "group": "F", "length_ang": 1.655, "bond_order": 0.57, "charge": -0.59, "hydrogen_bonds_accepted": 1, "angle_from_the_leaving_atom": 35}, {"atoms": "Si2–F7", "group": "F", "length_ang": 1.734, "bond_order": 0.47, "charge": -0.62, "hydrogen_bonds_accepted": 1, "angle_from_the_leaving_atom": 54}]}, {"point": "saddle 4", "what": "Between the two ends of its descents, H21 moves from O9 to Ge5.", "unstable_mode_per_cm": "323i", "that_mode_mostly_changes": ["Ge5–H21", "O9–H21"], "free_energy_at_25_C_kJ_per_mol": {"ωB97M-V": 12.4, "PBE0-D3(BJ)": 20.7, "r²SCAN-D4": 0.2, "LC-ωPBE-D3(BJ)": 36.7, "ωB97M-V in C-PCM": 10.1}, "energy_without_thermal_terms_by_ωB97M-V_kJ_per_mol": -58.2, "centre": "Si2", "centre's_charge": 1.72, "centre's_neighbours": [{"atoms": "Si2–Ge5", "group": "GeH₃, which leaves", "length_ang": 5.369, "bond_order": 0, "charge": -0.25}, {"atoms": "Si2–F1", "group": "F", "length_ang": 1.64, "bond_order": 0.6, "charge": -0.6, "hydrogen_bonds_accepted": 0, "angle_from_the_leaving_atom": 111}, {"atoms": "Si2–F3", "group": "F", "length_ang": 1.706, "bond_order": 0.5, "charge": -0.65, "hydrogen_bonds_accepted": 0, "angle_from_the_leaving_atom": 121}, {"atoms": "Si2–Ge4", "group": "GeH₃", "length_ang": 2.392, "bond_order": 0.88, "charge": 0.11, "angle_from_the_leaving_atom": 115}, {"atoms": "Si2–F6", "group": "F", "length_ang": 1.654, "bond_order": 0.57, "charge": -0.59, "hydrogen_bonds_accepted": 1, "angle_from_the_leaving_atom": 31}, {"atoms": "Si2–F7", "group": "F", "length_ang": 1.733, "bond_order": 0.47, "charge": -0.62, "hydrogen_bonds_accepted": 1, "angle_from_the_leaving_atom": 58}], "other_changing_bonds": [{"atoms": "Ge5–H21", "length_ang": 1.995, "bond_order": 0.39}, {"atoms": "O9–H21", "length_ang": 1.128, "bond_order": 0.51}], "other_imaginary_modes_counted_as_real_per_cm": ["30i"]}, {"point": "the products' complex", "molecules": "GeSiH₃F₄⁻ + GeH₄ + 3 H₂O", "free_energy_at_25_C_kJ_per_mol": {"ωB97M-V": -116.0, "PBE0-D3(BJ)": -89.9, "r²SCAN-D4": -110.0, "LC-ωPBE-D3(BJ)": -99.4, "ωB97M-V in C-PCM": -116.7}, "energy_without_thermal_terms_by_ωB97M-V_kJ_per_mol": -180.9, "centre": "Si2", "centre's_charge": 1.71, "centre's_neighbours": [{"atoms": "Si2–Ge5", "group": "GeH₄, which leaves", "length_ang": 4.428, "bond_order": 0, "charge": 0.39}, {"atoms": "Si2–F1", "group": "F", "length_ang": 1.642, "bond_order": 0.6, "charge": -0.6, "hydrogen_bonds_accepted": 0}, {"atoms": "Si2–F3", "group": "F", "length_ang": 1.705, "bond_order": 0.5, "charge": -0.65, "hydrogen_bonds_accepted": 0}, {"atoms": "Si2–Ge4", "group": "GeH₃", "length_ang": 2.391, "bond_order": 0.88, "charge": 0.11}, {"atoms": "Si2–F6", "group": "F", "length_ang": 1.641, "bond_order": 0.6, "charge": -0.6, "hydrogen_bonds_accepted": 0}, {"atoms": "Si2–F7", "group": "F", "length_ang": 1.752, "bond_order": 0.45, "charge": -0.61, "hydrogen_bonds_accepted": 2}]}], "barrier": {"at_25_C_kJ_per_mol": {"ωB97M-V": 42.5, "PBE0-D3(BJ)": 52.4, "r²SCAN-D4": 36.7, "LC-ωPBE-D3(BJ)": 73.4, "ωB97M-V in C-PCM": 45.6}, "range_over_the_methods_kJ_per_mol": 36.7, "that_range_as_percent_of_ωB97M-V's_barrier": 86, "by_ωB97M-V_it_runs": "from the separate reactants to saddle 3", "its_parts_by_ωB97M-V_kJ_per_mol": {"energy_in_a_vacuum": -41.4, "the_continuum": 0.8, "zero_point_energy": 13.2, "thermal_enthalpy": -8.7, "minus_T_times_entropy": 78.6}, "the_same_rise_by_the_structures'_B3LYP-D4_kJ_per_mol": 76.7}, "rates": [{"celsius": 25, "barrier_by_ωB97M-V_kJ_per_mol": 42.5, "log10_of_the_rate_per_second_with_1_mol_per_L_of_etchant": {"ωB97M-V": 5.3, "PBE0-D3(BJ)": 3.6, "r²SCAN-D4": 6.4, "LC-ωPBE-D3(BJ)": -0.1, "ωB97M-V in C-PCM": 4.8}, "log10_of_the_dilute_rate_constant_from_the_separate_reactants_by_ωB97M-V_L_per_mol_s": 5.3}, {"celsius": 80, "barrier_by_ωB97M-V_kJ_per_mol": 56.0, "log10_of_the_rate_per_second_with_1_mol_per_L_of_etchant": {"ωB97M-V": 4.6, "PBE0-D3(BJ)": 3.1, "r²SCAN-D4": 5.4, "LC-ωPBE-D3(BJ)": 0.0, "ωB97M-V in C-PCM": 4.1}}], "no_reactants'_complex": "By ωB97M-V at 25 °C, the lowest that was found lies above both the separate reactants and a saddle or held point that leads on from it, so it's left out, and the path starts from the separate reactants.", "another_path": {"mechanism": "associative: the centre takes a new group, and the bond breaks afterwards", "points": ["saddle 1", "intermediate 1", {"point": "saddle 5", "what": "Between the two ends of its descents, Si2–F7 forms, Si2–Ge5 breaks, H19 moves from O8 to Ge5 and H21 moves from F7 to O8.", "unstable_mode_per_cm": "64i", "that_mode_mostly_changes": ["Si2–Ge5"], "free_energy_at_25_C_kJ_per_mol": {"ωB97M-V": 45.8, "PBE0-D3(BJ)": 54.6, "r²SCAN-D4": 40.0, "LC-ωPBE-D3(BJ)": 72.4, "ωB97M-V in C-PCM": 38.1}, "energy_without_thermal_terms_by_ωB97M-V_kJ_per_mol": -21.1, "centre": "Si2", "centre's_charge": 1.62, "centre's_neighbours": [{"atoms": "Si2–Ge5", "group": "GeH₃, which leaves", "length_ang": 3.275, "bond_order": 0.19, "charge": -0.36}, {"atoms": "Si2–F1", "group": "F", "length_ang": 1.61, "bond_order": 0.63, "charge": -0.58, "hydrogen_bonds_accepted": 0, "angle_from_the_leaving_atom": 82}, {"atoms": "Si2–F3", "group": "F", "length_ang": 1.615, "bond_order": 0.62, "charge": -0.58, "hydrogen_bonds_accepted": 0, "angle_from_the_leaving_atom": 74}, {"atoms": "Si2–Ge4", "group": "GeH₃", "length_ang": 2.375, "bond_order": 0.93, "charge": 0.19, "angle_from_the_leaving_atom": 80}, {"atoms": "Si2–F6", "group": "F", "length_ang": 1.633, "bond_order": 0.6, "charge": -0.6, "hydrogen_bonds_accepted": 0, "angle_from_the_leaving_atom": 174}], "other_changing_bonds": [{"atoms": "F7–H21", "length_ang": 1.038, "bond_order": 0.52}, {"atoms": "O8–H21", "length_ang": 1.367, "bond_order": 0.3}]}, "the products' complex"], "barrier_at_25_C_kJ_per_mol": {"ωB97M-V": 45.8, "PBE0-D3(BJ)": 54.6, "r²SCAN-D4": 40.0, "LC-ωPBE-D3(BJ)": 72.4, "ωB97M-V in C-PCM": 38.1}}, "net_reaction": {"about": "That bond's reaction with the neutral reagent, between separate molecules in the continuum with no explicit water, each at 1 mol/L but for water, which is pure. Against eight measured equilibria, ωB97M-V's net reactions are 28 kJ/mol (109%) too favourable for the four in which HF replaces a borate's OH, and 6 (47%) off on average for the rest. Against the NBS tables (Wagman et al., J. Phys. Chem. Ref. Data 11, Suppl. 2, 1982), ωB97M-V in SMD hydrates a lone HF 14 kJ/mol (43%) too weakly, and a water 4 kJ/mol (16%) too strongly, which by itself makes the side with HF too high.", "smiles": "F + F[Si](F)([GeH3])[GeH3] >> F[Si](F)(F)[GeH3] + [GeH4]", "free_energy_at_25_C_kJ_per_mol": {"ωB97M-V": -140.5, "PBE0-D3(BJ)": -122.6, "r²SCAN-D4": -139.1, "LC-ωPBE-D3(BJ)": -129.9, "CCSD(T)": -137.9, "ωB97M-V in C-PCM": -141.5}, "energy_without_thermal_terms_by_ωB97M-V_kJ_per_mol": -133.1}, "other_saddles_or_held_points": {"about": "These are the structures' own B3LYP-D4 energies, with no thermal terms, above the separate reactants. None is on the paths above.", "list": [{"between": ["intermediate 3", "an intermediate with the bond broken and a new group on the centre"], "is_a_saddle": true, "energy_kJ_per_mol": 8.4, "changing_bonds_ang": ["Si–F 2.52", "F–H 1.11", "O–H 1.24"]}, {"between": ["intermediate 1", "an intermediate with the bond broken and a new group on the centre"], "is_a_saddle": false, "energy_kJ_per_mol": 10.0, "changing_bonds_ang": ["Si–Ge 3.91"]}, {"between": ["the products' complex", "an intermediate with the bond broken and a new group on the centre"], "is_a_saddle": true, "energy_kJ_per_mol": 18.0, "changing_bonds_ang": ["Ge–H 2.06", "F–H 1.02", "F–H 2.97"]}]}, "starts_in_the_search": 8080, "doubts": ["Some of these results are doubtful; see the notes after them."], "series": ["Si–GeH₃, with F or GeH₃ on the centre, in which what changes is the number of GeH₃ groups on the centre", "Si(GeH₃)–GeH₃, with H or F on the centre, in which what changes is the number of F groups on the centre", "Si(GeH₃)–GeH₃, with OH or F on the centre, in which what changes is the number of F groups on the centre", "MF₂ with two M′H₃ groups, one of which leaves, in which what changes is the elements M and M′", "Si(GeH₃)F₂–GeH₃ with each etchant"], "structures_ang": {"the separate cluster": ["F -2.031 0.444 -0.873", "Si -0.818 0.117 0.166", "F -1.579 0.070 1.608", "Ge 0.021 -2.073 -0.325", "Ge 0.701 1.970 0.179", "H -1.099 -3.116 -0.157", "H 0.538 -2.091 -1.774", "H 1.180 -2.392 0.636", "H -0.047 3.262 0.555", "H 1.813 1.694 1.206", "H 1.323 2.115 -1.221"], "saddle 1": ["F -1.456 -2.429 1.837", "Si -0.667 -1.423 0.753", "F -1.280 -0.027 1.351", "Ge -1.671 -2.154 -1.287", "Ge 1.595 -1.837 1.401", "F 0.317 -0.024 -0.618", "F 1.748 -0.562 -2.475", "O -0.551 3.793 0.514", "O 1.545 2.030 0.654", "O -1.440 1.976 -1.472", "H -2.734 -3.247 -1.037", "H -2.347 -0.981 -2.024", "H -0.593 -2.744 -2.217", "H 1.686 -2.969 2.448", "H 2.445 -2.244 0.181", "H 2.220 -0.567 2.015", "H 1.158 -0.359 -1.712", "H 0.222 3.199 0.682", "H -1.093 3.731 1.315", "H 1.134 1.254 0.210", "H 1.842 1.688 1.511", "H -0.864 1.227 -1.222", "H -1.217 2.667 -0.811"], "intermediate 1": ["F 2.078 1.319 -1.530", "Si 1.510 0.369 -0.197", "F 0.372 1.547 0.130", "Ge 3.590 0.531 0.987", "Ge 0.900 -1.391 -1.711", "F 0.852 -0.546 1.188", "F -2.831 0.756 2.316", "O -2.753 -0.632 -1.146", "O -2.396 1.954 -0.208", "O -1.763 -1.158 1.327", "H 4.665 1.381 0.270", "H 3.391 1.142 2.396", "H 4.205 -0.872 1.211", "H 2.143 -1.903 -2.479", "H 0.243 -2.622 -1.045", "H -0.086 -0.885 -2.795", "H -2.362 -0.080 1.922", "H -2.146 -0.799 -1.884", "H -2.665 0.334 -0.957", "H -2.663 1.712 0.701", "H -1.422 1.925 -0.172", "H -0.794 -0.978 1.294", "H -2.070 -1.102 0.383"], "saddle 2": ["F 0.488 1.512 -2.926", "Si -0.085 0.385 -1.808", "F -1.307 -0.204 -2.884", "Ge 1.329 -1.501 -2.314", "Ge -1.741 1.722 -0.667", "F 1.118 0.910 -0.601", "F -0.869 -1.151 -0.328", "O -0.088 -1.248 1.900", "O 2.275 -0.188 1.531", "O -1.576 0.543 3.139", "H 2.156 -2.021 -1.104", "H 0.569 -2.751 -2.841", "H 2.402 -1.216 -3.412", "H -3.143 1.062 -0.553", "H -1.374 2.113 0.797", "H -2.023 3.098 -1.347", "H 0.858 -0.892 1.858", "H -0.463 -1.206 0.844", "H -0.625 -0.578 2.425", "H -1.679 1.232 2.456", "H 1.974 0.232 0.691", "H -1.135 0.991 3.878", "H 2.937 -0.844 1.264"], "intermediate 2": ["F -1.116 2.289 -0.942", "Si -0.702 0.694 -0.456", "F -0.186 -0.941 0.088", "Ge -2.891 0.292 0.635", "Ge -1.464 -0.232 -2.627", "F 0.896 0.907 -1.121", "F -0.085 1.329 1.049", "O 3.309 -0.143 -0.642", "O 1.674 0.479 2.868", "O 2.055 -1.395 1.189", "H -3.980 1.400 0.442", "H -3.625 -0.991 0.119", "H -2.890 0.078 2.189", "H -0.674 0.196 -3.912", "H -1.494 -1.793 -2.749", "H -2.936 0.158 -2.991", "H 1.143 -1.327 0.757", "H 2.476 0.285 -0.950", "H 2.677 -0.972 0.483", "H 1.238 0.215 3.693", "H 0.965 0.870 2.303", "H 1.994 -0.710 1.959", "H 3.615 -0.689 -1.384"], "saddle 3": ["F -3.166 1.537 -1.527", "Si -1.566 1.211 -1.235", "F -1.995 0.189 0.145", "Ge -1.062 -0.766 -2.488", "Ge 1.615 0.792 -0.555", "F -1.223 2.402 -0.132", "F -1.012 2.215 -2.489", "O 0.983 -2.460 0.909", "O -0.650 -0.857 2.051", "O 0.882 0.937 3.029", "H -0.620 -1.954 -1.598", "H -2.271 -1.307 -3.319", "H 0.076 -0.543 -3.515", "H 2.776 1.411 -1.473", "H 2.119 1.573 0.768", "H 2.476 -0.531 -0.202", "H -0.010 -1.533 1.604", "H 1.584 -1.828 0.458", "H 0.402 1.715 3.359", "H -1.177 -0.430 1.310", "H -0.063 -0.119 2.471", "H 1.380 1.256 2.244", "H 0.518 -2.910 0.184"], "intermediate 3": ["F -1.295 1.957 2.799", "Si -0.695 1.752 1.286", "F -1.614 3.077 0.733", "Ge 1.291 2.761 0.416", "Ge -1.652 -3.221 0.007", "F -1.612 0.736 0.355", "F 0.182 0.371 1.863", "O -0.559 0.405 -2.281", "O 0.709 -1.726 -1.482", "O 2.136 -0.950 0.525", "H 2.600 2.061 0.838", "H 1.392 4.246 0.832", "H 1.236 2.739 -1.131", "H -1.986 -4.773 -0.094", "H -3.136 -2.702 -0.231", "H -1.686 -3.133 1.594", "H 1.472 -0.469 1.066", "H 0.040 1.169 -2.321", "H 2.791 -0.275 0.285", "H 1.320 -1.418 -0.719", "H -0.079 -2.287 -1.006", "H 0.256 -0.889 -1.841", "H -1.110 0.569 -1.492"], "saddle 4": ["F -1.646 2.198 2.530", "Si -0.877 1.825 1.131", "F -1.780 3.013 0.304", "Ge 1.142 2.842 0.348", "Ge -1.424 -3.381 -0.063", "F -1.651 0.646 0.266", "F -0.012 0.584 1.977", "O -0.455 0.279 -2.312", "O 0.917 -1.715 -1.281", "O 2.062 -0.794 0.873", "H 2.439 2.222 0.910", "H 1.158 4.350 0.683", "H 1.209 2.732 -1.194", "H -1.513 -4.961 -0.160", "H -2.900 -3.060 -0.543", "H -1.683 -3.254 1.496", "H 1.337 -0.312 1.328", "H 0.083 1.087 -2.362", "H 2.723 -0.110 0.681", "H 1.403 -1.342 -0.468", "H 0.089 -2.353 -0.859", "H 0.444 -0.935 -1.717", "H -1.066 0.439 -1.569"], "the products' complex": ["F 2.386 -2.734 -0.051", "Si 1.464 -1.753 -0.991", "F 2.039 -2.530 -2.396", "Ge 2.261 0.344 -1.819", "Ge -1.895 1.106 -1.380", "F -0.036 -2.368 -1.244", "F 0.857 -1.001 0.470", "O -1.895 0.685 2.940", "O -1.311 -1.924 2.042", "O 0.414 1.459 1.653", "H 1.736 1.576 -1.055", "H 1.902 0.523 -3.310", "H 3.806 0.369 -1.730", "H -3.206 1.462 -2.105", "H -1.255 2.394 -0.833", "H -0.929 0.439 -2.373", "H -0.560 -1.705 1.461", "H -1.757 0.800 3.892", "H -1.075 1.043 2.518", "H -1.581 -1.052 2.408", "H -2.195 0.144 -0.221", "H 0.199 2.091 0.949", "H 0.634 0.633 1.176"], "saddle 5": ["F -1.614 -0.170 -2.234", "Si -1.981 1.046 -1.244", "F -3.569 0.967 -0.958", "Ge -0.619 1.822 0.541", "Ge -2.371 -1.425 0.869", "F -1.962 2.267 -2.328", "F 1.377 0.412 -1.925", "O 0.679 -1.579 -0.774", "O 2.557 -1.411 1.157", "O 3.249 1.017 0.024", "H -1.590 2.132 1.694", "H 0.393 0.765 0.976", "H 0.102 3.121 0.117", "H -1.766 -2.610 1.750", "H -3.638 -2.234 0.340", "H -3.121 -0.700 2.071", "H 2.904 -0.545 0.829", "H 1.326 -1.625 -0.017", "H -0.208 -1.445 -0.359", "H 3.291 -2.036 1.057", "H 1.046 -0.451 -1.452", "H 2.912 1.741 0.574", "H 2.601 0.940 -0.708"]}, "notes_on_the_results": {"doubts": ["The structures' own method gives a barrier 34 kJ/mol higher, so ωB97M-V's own saddle may lie elsewhere."]}, "run_times": ["search by a learned potential (OrbMol-v2) plus a model of solvation, 3 runs (11 to 23 atoms): 70 to 929 s each on 16 vCPUs (AMD EPYC).", "convergence of saddles, with the descents to their ends, by B3LYP-D4 in C-PCM water, in PySCF, 13 runs (23 atoms): 58 to 2,797 s each on 8 vCPUs (AMD EPYC, Intel Xeon).", "relaxation of the lowest candidates by B3LYP-D4 in C-PCM water, in PySCF, 6 runs (23 atoms): 92 to 663 s each on 8 vCPUs (AMD EPYC, Intel Xeon).", "vibrations by B3LYP-D4 in C-PCM water, in PySCF, 10 runs (23 atoms): 470 to 989 s each on 16 vCPUs (AMD EPYC).", "def2-TZVPD single points in PySCF, in four functionals in SMD water, and in ωB97M-V also in C-PCM and a vacuum, 19 runs (2 to 23 atoms): 11 to 1,153 s each on 4 vCPUs (AMD EPYC, Intel Xeon).", "relaxation of the lowest candidates by B3LYP-D4 in C-PCM water, in PySCF, 5 runs (2 to 12 atoms): 12 to 105 s each on 4 vCPUs (AMD EPYC).", "vibrations by B3LYP-D4 in C-PCM water, in PySCF, 5 runs (2 to 12 atoms): 7 to 388 s each on 4 vCPUs (AMD EPYC).", "search by a learned potential (OrbMol-v2) plus a model of solvation, 3 runs (2 to 8 atoms): 11 to 22 s each on 4 vCPUs (AMD EPYC)."]}